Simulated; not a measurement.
{"formula": "Pd2InSi", "space_group": "P2_1/c", "property": "relaxed structure and formation energy", "method": {"name": "r²SCAN", "program": "dft", "known_error": "On alloys and other crystals with few anions or none in our tests, it missed measured formation enthalpies by 0.05 eV per atom and volumes by 1.5% on average. Its competing phases and elements may have used any of our builds. Put on one zero, their energies agreed within 0.13 meV per atom in nine of ten, but about one magnetic run in fifty ended in another state."}, "notes": ["A learned potential took the relaxation's first steps, and DFT finished it. No distortion of lower symmetry was looked for, except any that an order of spins or orbitals brings, so the crystal may be unstable against one.", "The hull is built from a list of measured and predicted phases of these elements, in the same method. Most of those were relaxed by a learned potential and then loosely by DFT, which in a few left the potential's cell as it was.", "In our tests the cohesive energies of 22 transition metals missed by 0.4 eV per atom on average, and a compound carries its elements' errors in proportion.", "The states at the Fermi level are averaged over about 0.1 eV.", "A label such as Pd1 counts that element's sites, in the structure's order.", "The formation energy is relative to fcc Pd (ferromagnetic in r²SCAN, unlike the real metal; the moments lower that metal by about 10 meV per Pd atom), tetragonal In and diamond Si.", "Our list of phases has no other structure of this formula, so none was compared."], "structure": {"cell": {"a": 7.246, "b": 6.442, "c": 5.746, "beta": 89.78}, "sites": [["Pd", "4e", 0.0915, 0.1967, 0.4931], ["Pd", "4e", 0.3113, 0.7038, 0.0155], ["In", "4e", 0.391, 0.1052, 0.2053], ["Si", "4e", 0.1135, 0.5491, 0.3184]], "relaxed_in": "r²SCAN", "before_relaxation": {"source": "a guess, made by putting other elements into another crystal's structure, and relaxing or resizing it with learned potentials", "space_group": "P2_1/c", "cell": {"a": 7.307, "b": 6.461, "c": 5.694, "beta": 90.07}, "sites": [["Pd", "4e", 0.0869, 0.1967, 0.4933], ["Pd", "4e", 0.318, 0.7038, 0.0167], ["In", "4e", 0.3846, 0.1048, 0.2033], ["Si", "4e", 0.117, 0.5518, 0.3193]]}}, "values": {"formation_energy_eV_per_atom": -0.58, "energy_above_hull_meV_per_atom": 0, "cohesive_energy_eV_per_atom": 4.4, "band_gap_eV": 0.0, "states_at_fermi_level_per_eV_per_atom": 0.23, "unenhanced_sommerfeld_coefficient_mJ_per_K2_per_mol_of_atoms": 0.55, "density_g_per_cm3": 8.81, "volume_Å3_per_atom": 16.76, "magnetic_order": "none", "dimensions_of_bonding": 3, "is_polar": false, "nearest_neighbours_Å": {"Pd–Si": 2.43, "Pd–In": 2.73}, "neighbours": {"Pd1": "4 Si (2 at 2.46, 1 at 2.49 and 1 at 2.52 Å), 2 In at 2.79 and 2.80 Å and 5 Pd at 2.86 to 3.03 Å", "Pd2": "2 Si at 2.43 and 2.46 Å (105° apart), 4 In at 2.73 to 2.87 Å and 4 Pd (1 at 2.92, 2 at 2.93 and 1 at 3.03 Å)", "In": "6 Pd at 2.73 to 2.87 Å, 3 In (1 at 3.14 and 2 at 3.43 Å) and 1 Si at 3.16 Å", "Si": "6 Pd at 2.43 to 2.52 Å, 1 Si at 2.73 Å and 1 In at 3.16 Å"}, "lowest_mixture_of_other_formulas": [{"formula": "Pd2Si", "space_group": "P-62m", "share_of_atoms": 0.5, "formation_energy_eV_per_atom": -0.683, "structure_is_from": "the Materials Project"}, {"formula": "Pd2In3", "space_group": "P-3m1", "share_of_atoms": 0.417, "formation_energy_eV_per_atom": -0.556, "structure_is_from": "the Materials Project"}, {"formula": "Si", "share_of_atoms": 0.083}], "energy_above_that_mixture_meV_per_atom": -7}, "notes_on_the_results": {"notes": ["The relaxed crystal is itself among the listed phases, one built by analogy with a form of Pd₂InSb.", "No lower state came from starting with parallel spins.", "Its electrons could fill whole bands, but these overlap the next by at least 1.49 eV."]}, "run_times": {"relaxation_and_ground_state": ["The learned potential PET-MAD, first guess at the structure, which DFT may not use (16 atoms): 13 s on 4 vCPUs (AMD EPYC).", "r²SCAN single point, 2 runs (16 atoms): 20 s (120 k-points, light settings) and 23 s (36 k-points, spin-polarised) on 4 vCPUs (AMD EPYC).", "r²SCAN single point, 3 runs (16 atoms): from 9 s (120 k-points, spin-polarised, light settings) to 18 s (336 k-points) on 16 vCPUs (AMD EPYC), summing to 39 s.", "r²SCAN relaxation, 2 runs (16 atoms, 6 steps): 20 s (144 k-points) and 36 s (336 k-points) on 16 vCPUs (AMD EPYC).", "r²SCAN single point with band energies (16 atoms, 160 k-points, bands at 246 k-points): 24 s on 16 vCPUs (AMD EPYC).", "Together these used 35 vCPU-minutes."]}}